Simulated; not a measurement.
{"formula": "NbMoGaC", "space_group": "P6_3mc", "property": "Bader charges", "method": {"name": "r²SCAN, with Bader's analysis of the density", "program": "our DFT code", "known_error": "In our tests on over 100 crystals, our DFT code's and VASP's mean charges of an element differed by 0.01 e in the median, and by about 0.3 e at most, in perchlorates, where our DFT code's match a calculation with all the electrons."}, "notes": ["A Bader charge is not an oxidation state: in a salt it's usually smaller, and in an alloy it also counts how the atoms share the space.", "Our own script averages the atoms' charges, and gives any maximum of the density on a bond between two like atoms of a non-metal or metalloid to those atoms.", "Electrons between the atoms, as in an electride, count as an atom's unless the density has a maximum there."], "structure": {"cell": {"a": 3.118, "c": 13.154}, "sites": [["Nb", "2b", "1/3", "2/3", 0], ["Mo", "2b", "1/3", "2/3", 0.3215], ["Ga", "2b", "1/3", "2/3", 0.6646], ["C", "2a", 0, 0, 0.4061]], "relaxed_in": "r²SCAN", "starting_structure": "a calculated one from the Open Quantum Materials Database"}, "values": {"mean_charges_e": {"Nb": 1.25, "Mo": 0.88, "Ga": -0.47, "C": -1.66}, "mean_basin_volumes_Å3": {"Nb": 13.6, "Mo": 14.0, "Ga": 17.8, "C": 10.1}}, "ground_state": {"method": "r²SCAN", "program": "our DFT code", "energy_above_hull_meV_per_atom": 52, "magnetic_order": "none"}, "run_times": {"this_property": ["Our DFT code, r²SCAN single point with Bader charges (8 atoms, 1,024 k-points): 35 s on 4 vCPUs (Intel Xeon)."]}}